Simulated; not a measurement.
{"formula": "V", "space_group": "Im-3m", "property": "barrier to an atom's migration", "of": {"atom": "V", "mechanism": "interstitial", "path": "the easiest"}, "method": {"name": "r²SCAN in a supercell, on paths from nudged elastic bands in the learned potential PET-MAD", "program": "The DFT code, with UPET 0.3.1 and ASE 3.30 for the paths", "known_error": "For self-interstitials in our tests, plain r²SCAN was within 0.06 eV of the measured barrier in four pure metals, and 0.8 eV above it in platinum."}, "notes": ["The barrier is the least energy, above the lowest form of one isolated interstitial, at which the hops that were found join into an endless path. The energy to make the interstitial, its binding to other defects, and zero-point motion are left out.", "The supercell has 54 atoms and repeats every 8.9 Å, with the crystal's lattice held. The interstitial is neutral, since the crystal is a metal.", "The potential's own values, the hops' lengths and the size corrections come from structures that the learned potential PET-MAD relaxed and DFT didn't. The potential was trained on r²SCAN.", "Each energy has its own size correction, for the strain between the defect and its periodic copies, which the potential finds in a cell of 216 atoms.", "The search follows a limited number of forms and hops, and can miss a lower path.", "Fixed settings of the search for hops, unless a run says otherwise: BFGS relaxes the defect's forms to 0.015 eV/Å or for 150 steps, whichever comes first. A band starts with 5 to 9 images between its ends, and has springs of 1 eV/Å² and the improved tangent. FIRE moves it to 0.3 eV/Å or for 25 steps, and then, with its top image climbing and looser limits for the others, to 0.04 eV/Å or for 80 steps. A band that passes a resting place is split there. A top image that hasn't settled is then moved on its own, by BFGS. A hop is given up if its ends relax to other places, if over 0.12 eV/Å is left on its top image, or if an atom jumps over 2.2 Å between images. In a larger cell BFGS relaxes each form and saddle to 0.01 eV/Å or for 110 steps, with a saddle kept from moving along its band. Any band still running 120 minutes into the search is stopped, and so is any relaxation at 180 minutes.", "Fixed settings of DFT's correction of a hop: it takes up to 10 quasi-Newton steps, which start from the potential's force constants and move no atom over 0.2 Å. They end once the next is predicted to change the energy by under 0.02 eV, or 0.06 after the last that is allowed, and that change is added. A saddle whose first forces reach 0.15 eV/Å (rms) is also tested by a step off it."], "values": {"barrier_eV": 0.0, "path_crosses_the_crystal": "along ⟨111⟩, or along a like direction in a separate row", "hops_calculated_in_DFT": [{"between": "two like forms of the interstitial", "atoms_move_by_Å": [1.11, 1.07], "saddle_above_the_lowest_form_eV": 0.0}], "neighbours_of_the_atom_that_moves_farthest": {"at_the_limiting_saddle": "5 V at 2.17 to 2.48 Å", "nearest_other_atom_there": "V at 2.67 Å", "nearest_V_when_it_is_on_its_lattice_site": "14 at 2.58 to 2.98 Å"}, "size_correction_in_the_barrier_eV": 0.0, "by_the_learned_potential_alone": {"barrier_eV": 0.01, "energies_along_the_limiting_hop_without_size_correction_eV": [0.01, 0.01, 0.01, 0.01, 0.01, 0.01, 0.01], "limiting_hop_bows_by_Å": 0.0}}, "structure": {"cell": {"a": 2.982}, "sites": [["V", "2a", 0, 0, 0]], "relaxed_in": "r²SCAN", "starting_structure": "a measured one from the Crystallography Open Database"}, "ground_state": {"method": "r²SCAN", "program": "dft", "energy_above_hull_meV_per_atom": 0, "magnetic_order": "none"}, "notes_on_the_results": {"notes": ["As the potential relaxes it, without DFT, the interstitial is a pair of V atoms 2.18 Å apart, in place of one on a site of V.", "On the potential's interstitial and saddle, r²SCAN found forces of 0.15 eV/Å (rms). Relaxing them in r²SCAN moved atoms by up to 0.26 Å. That took 1 step for the interstitial and 5 steps for the saddle.", "No barrier is given for all three directions, since DFT didn't settle the saddle in 10 steps from the learned potential's structure.", "In the supercell the potential has 0.01 eV for the saddle that limits its own easiest path, and on the same structures, with no atom moved, a second potential, PET-OMat, has 0.00 eV."]}, "run_times": {"this_property": ["The learned potential PET-MAD, relaxations and nudged elastic bands for an interstitial's hops (55 atoms, at least 4 paths, minima and saddles relaxed again with 217 atoms): 2.5 min on 16 vCPUs (AMD EPYC).", "The learned potential PET-MAD, finite-difference Hessian to precondition DFT's steps, 2 runs (55 atoms): 60 to 64 s each on 4 vCPUs (AMD EPYC).", "r²SCAN single point, 8 runs (55 atoms, 5×5×5 k-mesh): 44 s to 17 min each on 16 vCPUs, summing to 64 min.", "Together these used 18 vCPU-hours."]}}